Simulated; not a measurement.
{"material": "amorphous SiO₂/largely crystalline HfO₂ with an oxide layer of 75% Sn and 25% C", "family": "dipole layers between amorphous silica and largely crystalline hafnia", "design": {"dopant": "C", "codopant": "Sn", "share": 75}, "added_cations_1e14_per_cm2": {"C": 1.81, "Sn": 5.44}, "method": "Learned potentials made this structure. NEP89 quenched the two films, and PET-MAD relaxed them, and then, with every mass set to 25 u, melted the middle of the stack at 5000 K, held it at 3200 K for 4.5 ps, cooled it to 1400 K in 9 ps and then to 100 K, and relaxed it. r²SCAN at 500 eV (PAW, Γ point, dipole correction) then relaxed it for up to 12 steps, towards 0.12 eV/Å. Atoms tagged 0 stayed where the potentials put them, and those tagged 2 moved as one body. The undoped stacks' and crystalline oxides' values were calculated beforehand in the DFT code, with the same PAW files. A threshold shift is the vacuum step of a blank, which is the same stack with a layer of HfO₂, less this stack's. In trials with C alone, no chain of bonds joined the silica to the hafnia in 12 of 16 cells. The shift of such a cell is that of two separate faces with the oxide between them, and not of a bonded gate stack. About half of the carbon was free CO₂.", "check_against_measurements": "This method missed its check: for six elements, differences between mean shifts were 0.32 V off, where 0.25 was allowed and predicting no change gives 0.44. That supports a large change's direction, and not its size. The other quantities are unchecked. No measured shift was compared for C. No measured shift was compared for Sn.", "limits": "There is no silicon channel, gate metal or fixed charge, and the layer was put at the interface by hand. The potentials have no explicit long-range electrostatics. PET-MAD's energies favour large dipoles more than r²SCAN's do, so it probably exaggerates differences between layers. The slab's free faces can set its gap. The melt's height is fixed by an assumed volume for each oxide, which the added thickness mostly repeats.", "note": "This is one small glass. Its step scatters from glass to glass by 0.6 to 1.2 V, depending on the layer, so only the mean of many is a prediction. A state's shares are as the DFT code divides it among the atoms, and another division would give other shares.", "zero_of_the_shifts": "The blank only adds HfO₂ to HfO₂, which should shift nothing, yet its vacuum step lies 0.26 ± 0.05 V from that of the stack with no layer, for an unknown cause. So the zero of these shifts is unsure by about that much, and those from the blank were mostly more negative than the measured ones. This layer's mean shift is negative from the blank and positive from the stack with no layer, so the calculation doesn't show which way it moves a threshold.", "threshold_shift_of_all_cells_V": {"mean": -0.036, "standard_error": 0.083, "cells": 109, "mean_from_the_stack_with_no_layer": 0.243}, "r2SCAN": {"vacuum_step_hafnia_less_silica_eV": -1.421, "slab_gap_eV": 2.659, "highest_filled_state_shares": {"O": 0.95, "Si": 0.0, "Hf": 0.05, "Sn": 0.0, "C": 0.0}, "lowest_empty_state_shares": {"O": 0.58, "Si": 0.01, "Hf": 0.04, "Sn": 0.35, "C": 0.01}, "threshold_shift_V": 0.131, "largest_force_left_eV_per_angstrom": 0.125, "dopants": {"C": {"effective_coordination_number": 2.97, "oxygen_bond_angstrom": 1.283, "share_of_its_oxygens_on_Si": 0.0, "share_of_its_oxygens_on_Hf": 0.67}, "Sn": {"effective_coordination_number": 4.47, "oxygen_bond_angstrom": 2.005, "share_of_its_oxygens_on_Si": 0.23, "share_of_its_oxygens_on_Hf": 0.55}}, "Si_O_Si_bridges": 45, "oxygens_on_one_Si": 6, "O_O_bonds": 0}, "structure_from_the_learned_potentials": {"cell_angstrom": [10.5, 10.5, 30.0], "elements": "O O O Si O Si Si Si Si O O O Si O O Si O O Si O Si O O Si O Si O Si O Si O O O O O Si O O Si O Si O O O O O O Si O O O O O O O Si O Si Si Si Si O Si O O O O O Si O O O O Hf O Hf Hf O O O O O O O O O Hf Hf O O O Hf O Hf O O O O Hf O Hf O O O Hf O Hf Hf O O O O Hf Hf Hf O Hf Hf O Hf O O O Hf Hf Hf O O O Hf O Hf O O O O O O O O Hf O O O O Sn O C O Sn Sn O O C O O O O O O O Sn Sn O O Sn O O", "tags": "101001111001011111000011000010001111110101010010000100011110101101010100221221221222211121211122222122112111212212211112111122121221112121111222111111111111111111111111", "positions_angstrom": [[2.669, 5.201, 10.532], [8.64, 5.703, 7.776], [2.232, 9.796, 9.379], [5.654, 4.928, 6.966], [6.681, 10.021, 9.076], [6.021, 0.986, 9.384], [0.843, 4.244, 13.418], [2.419, 6.336, 11.685], [1.536, 4.775, 9.446], [6.353, 4.644, 8.412], [8.553, 8.902, 7.658], [1.09, 2.955, 12.409], [1.719, 0.686, 8.757], [9.418, 2.097, 11.153], [8.584, 5.965, 11.94], [9.032, 9.984, 11.93], [4.69, 0.789, 10.314], [6.112, 3.956, 18.475], [2.967, 1.622, 6.188], [2.766, 3.223, 5.877], [8.082, 9.222, 9.155], [2.188, 3.916, 8.246], [7.933, 7.733, 9.855], [0.445, 2.571, 10.959], [8.873, 7.211, 5.629], [7.969, 4.474, 8.623], [9.904, 9.843, 5.617], [2.728, 4.519, 6.83], [9.76, 4.47, 13.675], [0.227, 0.651, 6.158], [0.451, 7.987, 6.998], [4.494, 1.259, 5.694], [7.608, 3.526, 12.491], [9.02, 10.023, 10.259], [8.214, 4.228, 10.153], [2.764, 8.31, 9.618], [1.321, 1.586, 10.039], [6.292, 7.116, 11.724], [8.563, 2.838, 6.235], [10.476, 10.327, 12.57], [8.208, 5.837, 6.205], [6.953, 1.947, 10.29], [2.876, 1.287, 7.782], [5.08, 1.142, 13.058], [8.455, 3.114, 7.849], [5.592, 3.574, 6.101], [1.471, 5.65, 12.802], [9.53, 8.482, 6.444], [0.432, 0.506, 7.773], [6.58, 5.996, 6.158], [1.726, 0.815, 5.496], [1.872, 7.639, 10.838], [4.114, 5.325, 7.092], [0.811, 6.047, 8.784], [7.326, 1.817, 5.82], [7.878, 7.304, 11.425], [5.065, 9.36, 12.14], [4.355, 0.351, 11.848], [4.878, 7.831, 11.58], [1.43, 6.865, 7.532], [8.002, 2.89, 11.059], [1.761, 5.754, 6.381], [8.284, 4.883, 13.122], [0.365, 3.966, 10.155], [8.563, 4.352, 5.549], [3.829, 6.837, 12.339], [5.712, 1.647, 7.933], [4.311, 8.127, 10.088], [5.797, 2.002, 6.362], [8.586, 8.458, 12.306], [2.737, 7.598, 8.163], [9.898, 2.016, 5.854], [8.235, 3.057, 22.691], [9.709, 10.056, 24.076], [4.481, 3.445, 16.009], [9.71, 3.056, 24.076], [1.871, 8.306, 22.972], [9.827, 8.818, 20.408], [0.504, 4.804, 24.443], [2.984, 6.556, 22.688], [2.076, 4.641, 20.934], [5.705, 6.558, 22.494], [8.563, 1.307, 24.504], [3.312, 4.806, 24.502], [8.233, 6.559, 22.692], [1.111, 6.452, 19.115], [9.297, 8.247, 17.292], [4.377, 0.661, 18.375], [0.504, 8.307, 24.446], [4.174, 6.56, 16.019], [5.704, 10.056, 22.495], [9.976, 2.874, 20.467], [9.485, 4.984, 20.426], [7.873, 5.016, 18.757], [0.458, 3.055, 22.488], [5.753, 1.306, 24.451], [2.987, 3.056, 22.687], [8.564, 8.308, 24.504], [4.458, 3.055, 24.078], [1.842, 8.223, 20.906], [7.122, 1.307, 22.98], [3.311, 1.307, 24.501], [0.991, 9.989, 18.337], [1.966, 1.01, 15.085], [7.123, 4.807, 22.978], [5.922, 8.582, 14.531], [8.075, 10.076, 19.999], [5.035, 9.144, 20.611], [0.455, 10.055, 22.489], [6.88, 4.788, 20.85], [0.456, 6.557, 22.489], [8.565, 4.809, 24.503], [1.068, 10.149, 20.365], [7.12, 8.308, 22.981], [1.874, 4.804, 22.972], [4.448, 2.218, 19.74], [6.305, 2.988, 20.282], [4.719, 4.89, 17.332], [9.221, 4.679, 17.336], [4.455, 10.056, 24.079], [8.202, 7.8, 15.835], [7.053, 8.551, 20.907], [2.373, 4.231, 17.325], [2.839, 6.428, 20.292], [1.872, 1.307, 22.972], [9.709, 6.557, 24.075], [4.471, 7.417, 19.975], [5.753, 4.806, 24.448], [4.907, 0.257, 16.318], [4.456, 6.555, 24.078], [5.708, 3.055, 22.494], [6.53, 6.911, 15.38], [1.724, 1.564, 20.776], [8.831, 6.936, 18.762], [3.311, 8.306, 24.5], [6.467, 6.001, 17.187], [0.504, 1.307, 24.443], [7.095, 1.207, 20.914], [3.751, 4.967, 19.149], [5.946, 10.058, 19.176], [2.637, 3.186, 19.435], [2.983, 10.056, 22.688], [8.232, 10.057, 22.691], [5.752, 8.306, 24.453], [2.574, 9.059, 17.076], [2.465, 7.473, 15.677], [6.233, 1.516, 17.52], [1.36, 9.458, 17.249], [0.472, 9.229, 16.355], [6.37, 10.339, 13.841], [2.668, 2.676, 15.908], [2.778, 1.777, 17.778], [8.444, 9.748, 18.089], [6.042, 0.89, 16.445], [9.775, 0.831, 20.291], [8.252, 3.037, 19.475], [7.286, 5.529, 14.21], [3.387, 10.108, 19.788], [0.805, 6.64, 16.372], [2.165, 8.485, 14.049], [0.637, 3.338, 18.954], [1.639, 10.325, 13.584], [10.051, 6.857, 20.475], [2.776, 0.236, 12.051], [7.853, 0.351, 12.647], [0.591, 5.057, 17.629], [1.58, 3.943, 14.806], [6.927, 0.854, 15.506]]}, "structure_after_r2SCAN": {"cell_angstrom": [10.5, 10.5, 30.0], "elements": "O O O Si O Si Si Si Si O O O Si O O Si O O Si O Si O O Si O Si O Si O Si O O O O O Si O O Si O Si O O O O O O Si O O O O O O O Si O Si Si Si Si O Si O O O O O Si O O O O Hf O Hf Hf O O O O O O O O O Hf Hf O O O Hf O Hf O O O O Hf O Hf O O O Hf O Hf Hf O O O O Hf Hf Hf O Hf Hf O Hf O O O Hf Hf Hf O O O Hf O Hf O O O O O O O O Hf O O O O Sn O C O Sn Sn O O C O O O O O O O Sn Sn O O Sn O O", "tags": "101001111001011111000011000010001111110101010010000100011110101101010100221221221222211121211122222122112111212212211112111122121221112121111222111111111111111111111111", "positions_angstrom": [[2.697, 5.202, 10.516], [8.64, 5.703, 7.776], [2.227, 9.798, 9.382], [5.654, 4.928, 6.966], [6.681, 10.021, 9.076], [6.028, 0.987, 9.369], [0.831, 4.298, 13.405], [2.474, 6.34, 11.661], [1.548, 4.782, 9.443], [6.353, 4.644, 8.412], [8.553, 8.902, 7.658], [1.112, 2.999, 12.431], [1.719, 0.686, 8.757], [9.448, 2.107, 11.155], [8.53, 5.952, 11.871], [9.074, 9.987, 11.866], [4.68, 0.802, 10.255], [6.478, 4.035, 17.966], [2.967, 1.622, 6.188], [2.766, 3.223, 5.877], [8.082, 9.222, 9.155], [2.188, 3.916, 8.246], [7.911, 7.74, 9.844], [0.472, 2.592, 10.97], [8.873, 7.211, 5.629], [7.969, 4.474, 8.623], [9.904, 9.843, 5.617], [2.728, 4.519, 6.83], [9.76, 4.537, 13.612], [0.227, 0.651, 6.158], [0.451, 7.987, 6.998], [4.494, 1.259, 5.694], [7.617, 3.502, 12.473], [9.078, 10.013, 10.202], [8.237, 4.21, 10.143], [2.788, 8.321, 9.607], [1.322, 1.615, 10.022], [6.341, 7.319, 11.816], [8.563, 2.838, 6.235], [10.458, 10.421, 12.574], [8.208, 5.837, 6.205], [6.974, 1.937, 10.267], [2.876, 1.287, 7.782], [5.1, 1.289, 12.934], [8.455, 3.114, 7.849], [5.592, 3.574, 6.101], [1.559, 5.67, 12.826], [9.53, 8.482, 6.444], [0.432, 0.506, 7.773], [6.58, 5.996, 6.158], [1.726, 0.815, 5.496], [1.913, 7.636, 10.828], [4.114, 5.325, 7.092], [0.811, 6.047, 8.784], [7.326, 1.817, 5.82], [7.914, 7.348, 11.416], [4.939, 9.44, 12.178], [4.314, 0.447, 11.794], [4.883, 7.917, 11.593], [1.43, 6.865, 7.532], [8.02, 2.871, 11.038], [1.761, 5.754, 6.381], [8.268, 4.882, 13.063], [0.386, 3.999, 10.192], [8.563, 4.352, 5.549], [3.9, 6.813, 12.306], [5.712, 1.647, 7.933], [4.338, 8.158, 10.082], [5.797, 2.002, 6.362], [8.76, 8.434, 12.25], [2.737, 7.598, 8.163], [9.898, 2.016, 5.854], [8.479, 3.129, 22.217], [9.953, 10.128, 23.601], [4.755, 3.582, 15.64], [9.955, 3.128, 23.602], [2.116, 8.378, 22.498], [10.084, 8.9, 19.966], [0.749, 4.876, 23.969], [3.229, 6.628, 22.214], [2.243, 4.714, 20.473], [5.95, 6.63, 22.02], [8.808, 1.379, 24.03], [3.556, 4.878, 24.028], [8.477, 6.631, 22.218], [1.459, 6.475, 18.634], [9.703, 8.419, 16.887], [4.6, 0.747, 17.967], [0.748, 8.379, 23.972], [4.481, 6.653, 15.723], [5.949, 10.128, 22.02], [10.273, 2.98, 19.969], [9.773, 5.098, 19.959], [8.194, 5.162, 18.342], [0.702, 3.127, 22.014], [5.997, 1.378, 23.977], [3.231, 3.128, 22.213], [8.808, 8.38, 24.03], [4.703, 3.127, 23.604], [2.052, 8.262, 20.434], [7.366, 1.38, 22.505], [3.555, 1.379, 24.027], [1.114, 9.685, 17.84], [2.191, 1.211, 14.807], [7.368, 4.879, 22.504], [6.054, 8.786, 14.532], [8.345, 10.153, 19.539], [5.288, 9.19, 20.13], [0.7, 10.127, 22.015], [7.157, 4.86, 20.371], [0.7, 6.629, 22.015], [8.809, 4.881, 24.029], [1.312, 10.217, 19.871], [7.364, 8.38, 22.507], [2.118, 4.877, 22.498], [4.719, 2.272, 19.308], [6.603, 3.065, 19.768], [5.01, 5.002, 17.032], [9.519, 4.827, 16.894], [4.7, 10.128, 23.605], [8.588, 7.885, 15.463], [7.29, 8.629, 20.43], [2.79, 4.401, 17.052], [3.126, 6.481, 19.857], [2.117, 1.379, 22.498], [9.953, 6.629, 23.601], [4.683, 7.523, 19.405], [5.997, 4.878, 23.974], [5.218, 0.618, 15.884], [4.7, 6.627, 23.604], [5.952, 3.128, 22.02], [6.817, 7.11, 15.232], [1.98, 1.648, 20.305], [9.199, 7.07, 18.302], [3.555, 8.378, 24.026], [6.714, 6.268, 17.033], [0.748, 1.379, 23.969], [7.355, 1.272, 20.428], [4.17, 4.966, 18.918], [6.154, 10.083, 18.682], [2.907, 3.268, 19.084], [3.228, 10.129, 22.214], [8.477, 10.129, 22.217], [5.996, 8.378, 23.979], [2.861, 9.274, 16.5], [2.836, 7.552, 15.227], [6.562, 1.622, 17.309], [1.624, 9.568, 16.666], [0.769, 9.573, 15.702], [6.378, 10.536, 13.771], [2.955, 2.802, 15.616], [2.98, 1.852, 17.417], [8.697, 9.847, 17.633], [6.395, 1.166, 16.161], [10.065, 0.912, 19.762], [8.556, 3.132, 19.019], [7.29, 5.544, 14.145], [3.583, 10.171, 19.323], [1.148, 6.868, 16.012], [2.426, 8.58, 13.655], [0.923, 3.422, 18.445], [1.654, 10.393, 13.509], [10.435, 6.949, 19.975], [2.737, 0.421, 11.971], [7.806, 0.301, 12.456], [0.917, 5.11, 17.06], [1.472, 4.027, 14.884], [7.282, 1.139, 15.236]]}, "run_times": ["melt and quench of 2 cells with the learned potential PET-MAD, 64 runs (168 atoms): 2,251 to 5,944 s each on 4 vCPUs (AMD EPYC, Intel Xeon).", "r²SCAN relaxation, 119 runs (168 atoms): 182 to 920 s each on 16 vCPUs (AMD EPYC, Intel Xeon).", "HSE06 single point, 4 runs (168 atoms): 528 to 928 s each on 16 vCPUs (AMD EPYC, Intel Xeon)."]}